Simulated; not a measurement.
{"formula": "Na4GaCr3O8", "space_group": "R-3m", "property": "electric field gradients and quadrupole couplings", "method": {"name": "r²SCAN+U (U = 1 eV on Cr)", "program": "dft", "known_error": "In our tests on 74 crystals, none a known magnet or with a U, 83 quadrupole couplings lay typically 10% from the measured ones, but small ones can be far off, and in four salts with nearly degenerate d orbitals Fe's Mössbauer splittings were mostly 1.6 to 3 times too large."}, "notes": ["The gradients are for atoms at rest. Vzz is the tensor's principal value of largest size. A coupling is the size of eQVzz/h, for the isotope's tabulated quadrupole moment Q (Stone, IAEA, INDC(NDS)-0833, 2021). A site's number counts its element's sites in the structure's order.", "The remaining notes are on the crystal's structure and ground state.", "In our tests on oxides, the gap in r²SCAN with a U missed measured ones by 0.5 eV on average, and was about as often too wide as too narrow.", "r²SCAN+U can choose the wrong magnetic order, or give one to a crystal that really has none."], "caution": "The crystal's structure or ground state is in some doubt; see the notes after the results.", "values": {"sites": {"Na1": {"Vzz_1e21_V_per_m2": -1.25, "asymmetry": 0.02, "isotope": "23Na", "quadrupole_coupling_size_MHz": 3.14, "highest_NQR_line_MHz": 1.57}, "Na2": {"Vzz_1e21_V_per_m2": -1.26, "asymmetry": 0.03, "isotope": "23Na", "quadrupole_coupling_size_MHz": 3.17, "highest_NQR_line_MHz": 1.59}, "Ga": {"Vzz_1e21_V_per_m2": 2.27, "asymmetry": 0.01, "Vzz_axis": "along c", "isotope": "69Ga", "quadrupole_coupling_size_MHz": 9.38, "highest_NQR_line_MHz": 4.69}, "Cr": {"Vzz_1e21_V_per_m2": 1.0, "asymmetry": 0.24, "isotope": "53Cr", "quadrupole_coupling_size_MHz": 3.61, "highest_NQR_line_MHz": 1.82}, "O1": {"Vzz_1e21_V_per_m2": -1.58, "asymmetry": 0.07, "isotope": "17O", "quadrupole_coupling_size_MHz": 0.978, "highest_NQR_line_MHz": 0.293}, "O2": {"Vzz_1e21_V_per_m2": -1.93, "asymmetry": 0.34, "isotope": "17O", "quadrupole_coupling_size_MHz": 1.2, "highest_NQR_line_MHz": 0.351}}}, "structure": {"cell": {"a": 5.962, "c": 15.888}, "sites": [["Na", "3a", 0, 0, 0], ["Na", "9e", 0.5, 0, 0], ["Ga", "3b", 0, 0, 0.5], ["Cr", "9d", 0.5, 0, 0.5], ["O", "6c", 0, 0, 0.2329], ["O", "18h", 0.1663, 0.8337, 0.5662]], "relaxed_in": "r²SCAN+U (U = 1 eV on Cr)", "starting_structure": "a calculated one from the Alexandria database"}, "ground_state": {"method": "r²SCAN+U", "program": "dft", "energy_above_hull_meV_per_atom": 6, "magnetic_order": "antiferromagnetic", "kind_of_order_is_decided_in_this_method": false}, "notes_on_the_results": {"notes": ["By Löwdin's projections, Ga's p orbital along the axis of Vzz holds 0.46 electrons, and the two across it 0.47 each on average. These counts move charge from anions to cations, so they compare only between sites with like neighbours, and to about 0.03 electron. In our tests an imbalance of under 0.2 electron followed the gradient poorly.", "The gradients are those of the magnetic state, whose order, uneven filling of the orbitals or slight distortion can give a site a gradient or an asymmetry that the structure's symmetry forbids. Where it makes a site's atoms differ, the largest is given. Vzz runs from +0.86 to +1.00 at Cr and from −1.93 to −1.87 at O2. An NQR line leaves out the hyperfine field of that order, which would split it.", "The remaining notes are on the crystal's structure and ground state.", "The magnetic order is undecided, since the lowest states are too close to rank with confidence.", "In its magnetic order, a distortion shifts atoms by up to 0.01 Å, which is averaged out in the structure that is given."]}, "run_times": {"this_property": ["r²SCAN+U single point with electric field gradients (32 atoms, 160 k-points, spin-polarised): 3.0 min on 16 vCPUs (Intel Xeon).", "r²SCAN+U single point (32 atoms, 160 k-points, spin-polarised): 3.1 min on 16 vCPUs (Intel Xeon).", "Together these used 98 vCPU-minutes."]}}